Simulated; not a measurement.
{"formula": "ZnSbBO5", "space_group": "C2/c", "property": "electric field gradients and quadrupole couplings", "method": {"name": "r²SCAN", "program": "dft", "known_error": "In our tests on 74 crystals, 83 quadrupole couplings of various elements lay typically 10% from the measured ones, and within 25% four times in five, though small ones can be far off."}, "notes": ["The gradients are for atoms at rest. Vzz is the tensor's principal value of largest size. A coupling is the size of eQVzz/h, for the isotope's tabulated quadrupole moment Q (Stone, IAEA, INDC(NDS)-0833, 2021). A site's number counts its element's sites in the structure's order.", "Spin–orbit coupling is left out, which can move the gradients at and beside Sb. In our tests it moved some heavy elements' by next to nothing, and Bi's in Bi₂Se₃ by over half.", "The remaining notes are on the crystal's structure and ground state.", "The gap in r²SCAN is typically 20 to 30% too narrow, by our tests."], "caution": "Some of these results are doubtful; see the notes after them.", "structure": {"cell": {"a": 6.552, "b": 7.883, "c": 7.088, "beta": 116.46}, "sites": [["Zn", "4e", 0, 0.3478, 0.25], ["Sb", "4a", 0, 0, 0], ["B", "4e", 0, 0.6785, 0.25], ["O", "4e", 0, 0.107, 0.25], ["O", "8f", 0.1009, 0.2198, 0.64], ["O", "8f", 0.172, 0.4455, 0.9002]], "relaxed_in": "r²SCAN", "starting_structure": "a calculated one from the Alexandria database"}, "values": {"sites": {"Zn": {"Vzz_1e21_V_per_m2": 12.5, "asymmetry": 0.9, "isotope": "67Zn", "quadrupole_coupling_size_MHz": 36.8, "highest_NQR_line_MHz": 9.89}, "Sb": {"Vzz_1e21_V_per_m2": -5.79, "asymmetry": 0.88, "Vzz_axis": "at 16° to its shortest bond (to O)", "isotope": "121Sb", "quadrupole_coupling_size_MHz": 76.1, "highest_NQR_line_MHz": 20.5}, "B": {"Vzz_1e21_V_per_m2": 0.37, "asymmetry": 0.57, "isotope": "11B", "quadrupole_coupling_size_MHz": 0.367, "highest_NQR_line_MHz": 0.193}, "O1": {"Vzz_1e21_V_per_m2": -12.1, "asymmetry": 0.51, "isotope": "17O", "quadrupole_coupling_size_MHz": 7.51, "highest_NQR_line_MHz": 2.15}, "O2": {"Vzz_1e21_V_per_m2": 10.2, "asymmetry": 0.5, "isotope": "17O", "quadrupole_coupling_size_MHz": 6.32, "highest_NQR_line_MHz": 1.82}, "O3": {"Vzz_1e21_V_per_m2": 9.5, "asymmetry": 0.79, "isotope": "17O", "quadrupole_coupling_size_MHz": 5.88, "highest_NQR_line_MHz": 1.61}}}, "ground_state": {"method": "r²SCAN", "program": "dft", "energy_above_hull_meV_per_atom": 87, "magnetic_order": "none"}, "notes_on_the_results": {"notes": ["By Löwdin's projections, Sb's p orbital along the axis of Vzz holds 0.59 electrons, and the two across it 0.58 each on average. These counts move charge from anions to cations, so they compare only between sites with like neighbours, and to about 0.03 electron. In our tests an imbalance of under 0.2 electron followed the gradient poorly.", "Where the asymmetry is near 1, Vzz's sign and axis say little."]}, "run_times": {"this_property": ["r²SCAN single point with electric field gradients (16 atoms, 294 k-points): 9 s on 16 vCPUs (Intel Xeon).", "r²SCAN single point (16 atoms, 294 k-points): 13 s on 16 vCPUs (Intel Xeon).", "Together these used 5.9 vCPU-minutes."]}}